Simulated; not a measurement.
{"formula": "Fr2PaAt6", "space_group": "Fm-3m", "property": "magnetic ground state among collinear orders", "method": {"name": "r²SCAN+rVV10", "program": "dft", "known_error": "On compounds of Ce, Yb and the actinides in our tests, it told rightly whether a magnet has a net moment or is an antiferromagnet in 29 of 41, and gave moments to 30 of 43 that have no magnetic order."}, "notes": ["The moments are spins alone, and a site's is that within a sphere whose radius is about 0.4 of its atom's shortest bond.", "The values with spin–orbit coupling rest on a further run, with no atom moved and the spins started along c. All the others leave it out.", "Nearly all the compounds of At and Fr from which the hull is built are copies of like elements' compounds, so a missing competing phase is likelier than usual.", "Few compounds of Pa have been made, so a missing competing phase is likelier than usual.", "Spin–orbit coupling, left out unless a result names it, is strong in At. In our r²SCAN tests it raised four astatides' formation energies by 0.2 eV per At atom, lowered KAtF₄'s by as much, and narrowed the astatides' gaps by up to 0.9 eV.", "A partly filled 5f shell has several states in r²SCAN, and a calculation can end in one that is up to 0.1 eV per atom above the lowest, with another gap and another ranking of the magnetic orders.", "The moments on protactinium are the spins alone, without the orbital moment, which opposes the spin and is usually as large or larger. The real moments on protactinium, and their order, may be quite different, or they may vanish.", "With moments on an open 5f shell, the gap in r²SCAN+rVV10 was typically one to two thirds of HSE06's in our tests, both without spin–orbit coupling, which may narrow them.", "With spin–orbit coupling a gap in r²SCAN+rVV10 is usually too narrow, so it needn't be nearer the real one than the gap without."], "caution": "Some of these results are doubtful; see the notes after them.", "values": {"magnetic_order": "antiferromagnetic", "kind_of_order_is_decided_in_this_method": true, "net_moment_μB_per_formula_unit": 0.0, "site_moments_μB": {"Pa": [1.07, -1.07]}, "with_spin_orbit": {"sizes_of_spin_moments_μB": {"Pa": 1.0}}, "without_it_on_the_same_k_points": {"sizes_of_spin_moments_μB": {"Pa": 1.07}}, "list_of_orders": [{"order": "the ground state's order (spins opposed in 2/3 of the Pa–Pa pairs at 8.63 Å)", "energy_meV_per_magnetic_atom": -1.1}, {"order": "spins opposed in half of the Pa–Pa pairs at 8.63 Å", "energy_meV_per_magnetic_atom": -0.9}, {"order": "parallel spins", "energy_meV_per_magnetic_atom": 0}, {"order": "no moments", "energy_meV_per_magnetic_atom": 616}]}, "structure": {"cell": {"a": 12.198}, "sites": [["Fr", "8c", 0.25, 0.25, 0.25], ["Pa", "4a", 0, 0, 0], ["At", "24e", 0.2556, 0, 0]], "relaxed_in": "r²SCAN+rVV10", "starting_structure": "a guess, made by putting other elements into another crystal's structure, with its cell estimated from like compounds, by learned potentials and a fit to DFT's volumes"}, "ground_state": {"method": "r²SCAN+rVV10", "program": "dft", "energy_above_hull_meV_per_atom": 0}, "notes_on_the_results": {"notes": ["By their coarse meshes of k-points, the list's energies can be several meV off.", "Spins are opposed in 2/3 of the Pa–Pa pairs at 8.63 Å and in none at 12.20 Å. The spins form alternating (100) layers, 6.1 Å apart. With its spins parallel, the net moment is 1.00 μB per formula unit, which counts the spin outside the spheres too. The spins lie 8.6 Å or more apart and hardly couple, so they would be paramagnetic at all but the lowest temperatures.", "This is the lowest state found from four collinear starts. The list's distances and energies, per Pa, are from rougher runs with fewer k-points, on the structure relaxed from parallel spins. With the full k-points, and relaxed only where that promised a gain, this state lies 1.1 meV per Pa below parallel spins. Relaxing this order promised next to no gain, so its structure is the one to which the parallel start relaxed. In the list, the state at +616 is a metal.", "The ground state's band edges weren't searched for again with spin–orbit coupling, so its gap with that may be too wide."]}}